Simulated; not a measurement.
{"formula": "AgCuPO4", "space_group": "I-4", "property": "magnetic ground state among collinear orders", "method": {"name": "r²SCAN", "program": "dft", "known_error": "On insulators without a U in our tests, it told rightly whether a magnet has a net moment or is an antiferromagnet in 124 of 135, missed measured ordered moments by 0.4 μB on average, and gave an order to 9 of 22 that really have none. Its competing phases and elements may have used any of our builds. Put on one zero, their energies agreed within 0.13 meV per atom in nine of ten, but about one magnetic run in fifty ended in another state."}, "notes": ["The moments are spins alone, and a site's is that within a sphere whose radius is about 0.4 of its atom's shortest bond.", "r²SCAN binds monovalent Cu in oxides too weakly against divalent Cu and the metal, by about 0.1 eV for each Cu atom in our test against measurement. So it makes Cu₂O unstable against CuO and Cu, though the real one is stable."], "caution": "Some of these results are doubtful; see the notes after them.", "values": {"magnetic_order": "antiferromagnetic", "kind_of_order_is_decided_in_this_method": true, "net_moment_μB_per_formula_unit": 0.0, "site_moments_μB": {"Cu": [0.66, -0.66], "O": [0.05, -0.05]}, "list_of_orders": [{"order": "the ground state's order (spins opposed in half of the Cu–Cu pairs at 4.89 Å, all at 5.53 Å and all at 5.86 Å)", "energy_meV_per_magnetic_atom": -1.5}, {"order": "spins opposed in half of the Cu–Cu pairs at 4.89 Å, all at 5.53 Å and none at 5.86 Å", "energy_meV_per_magnetic_atom": -1.4}, {"order": "spins opposed in half of the Cu–Cu pairs at 4.89 Å, half at 5.53 Å and all at 5.86 Å", "energy_meV_per_magnetic_atom": -0.2}, {"order": "parallel spins", "energy_meV_per_magnetic_atom": 0}, {"order": "spins opposed in all of the Cu–Cu pairs at 4.89 Å, none at 5.53 Å and none at 5.86 Å", "energy_meV_per_magnetic_atom": 1.9}]}, "structure": {"cell": {"a": 5.528, "c": 5.864}, "sites": [["Ag", "2a", 0, 0, 0], ["Cu", "2b", 0, 0, 0.5], ["P", "2c", 0, 0.5, 0.25], ["O", "8g", 0.1309, 0.3091, 0.3984]], "relaxed_in": "r²SCAN", "starting_structure": "a calculated one from the Alexandria database"}, "ground_state": {"method": "r²SCAN", "program": "dft", "energy_above_hull_meV_per_atom": 31}, "notes_on_the_results": {"notes": ["By their coarse meshes of k-points, the list's energies can be several meV off.", "Another structure of this formula, a measured one (COD 4332531) in space group P2_1/c, lies 28 meV per atom below the crystal.", "Spins are opposed in half of the Cu–Cu pairs at 4.89 Å and in all at 5.53 Å. The spins form (111) layers 1.6 Å apart, two up and two down.", "This is the lowest state found from seven collinear starts. The list's distances and energies, per Cu, are from rougher runs with fewer k-points, on the structure relaxed from parallel spins. With the full k-points, and relaxed only where that promised a gain, this state lies 1.5 meV per Cu below parallel spins. Relaxing this order promised next to no gain, so its structure is the one to which the parallel start relaxed. The list leaves out further states, from +0.6 up.", "Without a U, the gap in r²SCAN of a compound with moments on an open d shell can be several times too narrow."]}}